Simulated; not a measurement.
{"formula": "Mg7Zr", "space_group": "I4/mmm", "property": "Bader charges", "method": {"name": "r²SCAN, with Bader's analysis of the density", "program": "our DFT code", "known_error": "In our tests on over 100 crystals, our DFT code's and VASP's mean charges of an element differed by 0.01 e in the median, and by about 0.3 e at most, in perchlorates, where our DFT code's match a calculation with all the electrons."}, "notes": ["Sites are numbered by element in the order of the structure's list, and are given only where an element's atoms differ by 0.05 e or more.", "A Bader charge is not an oxidation state: in a salt it's usually smaller, and in an alloy it also counts how the atoms share the space.", "Our own script averages the atoms' charges, and gives any maximum of the density on a bond between two like atoms of a non-metal or metalloid to those atoms.", "Electrons between the atoms, as in an electride, count as an atom's unless the density has a maximum there."], "caution": "The crystal's structure or ground state is in some doubt; see the notes after the results.", "structure": {"cell": {"a": 4.528, "c": 17.384}, "sites": [["Mg", "2a", 0, 0, 0], ["Mg", "4e", 0, 0, 0.2562], ["Mg", "8g", 0, 0.5, 0.1239], ["Zr", "2b", 0, 0, 0.5]], "relaxed_in": "r²SCAN", "starting_structure": "a calculated one from the Alexandria database"}, "values": {"mean_charges_e": {"Mg": 0.48, "Zr": -3.35}, "charges_of_unlike_sites_e": {"Mg1": 1.18, "Mg2": -0.03, "Mg3": 0.56}, "mean_basin_volumes_Å3": {"Mg": 17.1, "Zr": 58.4}}, "ground_state": {"method": "r²SCAN", "program": "our DFT code", "energy_above_hull_meV_per_atom": 17, "magnetic_order": "antiferromagnetic"}, "notes_on_the_results": {"notes": ["The remaining notes are on the crystal's structure and ground state.", "Learned potentials relaxed some other structures of this formula and put them higher, and DFT didn't calculate them, so one may still be lower.", "Only some starts reach its moments, and DFT often gives such a metal moments that the real one lacks, so this one's may not be real."]}, "run_times": {"this_property": ["Our DFT code, r²SCAN single point with Bader charges (16 atoms, 288 k-points, spin-polarised): 68 s on 16 vCPUs (AMD EPYC)."]}}